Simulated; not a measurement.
{"formula": "Sr3Sn13", "space_group": "Amm2", "property": "Bader charges", "method": {"name": "r²SCAN, with Bader's analysis of the density", "program": "our DFT code", "known_error": "In our tests on over 100 crystals, our DFT code's and VASP's mean charges of an element differed by 0.01 e in the median, and by about 0.3 e at most, in perchlorates, where our DFT code's match a calculation with all the electrons."}, "notes": ["Sites are numbered by element in the order of the structure's list, and are given only where an element's atoms differ by 0.05 e or more.", "A Bader charge is not an oxidation state: in a salt it's usually smaller, and in an alloy it also counts how the atoms share the space.", "Our own script averages the atoms' charges, and gives any maximum of the density on a bond between two like atoms of a non-metal or metalloid to those atoms.", "Electrons between the atoms, as in an electride, count as an atom's unless the density has a maximum there.", "The values leave out spin–orbit coupling.", "The remaining notes are on the crystal's structure and ground state.", "r²SCAN puts grey tin, the reference for Sn, about 0.1 eV per atom too far below white tin, the metal (against the real difference in Mehl et al., arXiv:2010.07168). So a metal's formation energy can be about 0.1 eV too high for each Sn atom, as our fit to measured intermetallics also finds, with a wide scatter. That changes its energy above the hull only where elemental Sn is a competing phase."], "structure": {"cell": {"a": 11.2, "b": 6.924, "c": 12.212}, "sites": [["Sr", "2a", 0, 0, 0], ["Sr", "4c", 0.2299, 0, 0.3401], ["Sn", "2a", 0, 0, 0.529], ["Sn", "2b", 0.5, 0, 0.1169], ["Sn", "2b", 0.5, 0, 0.5186], ["Sn", "4c", 0.2548, 0, 0.8209], ["Sn", "4d", 0, 0.2172, 0.7396], ["Sn", "4e", 0.5, 0.2244, 0.8175], ["Sn", "8f", 0.2582, 0.2227, 0.6004]], "relaxed_in": "r²SCAN", "starting_structure": "a calculated one from the Alexandria database"}, "values": {"mean_charges_e": {"Sr": 1.35, "Sn": -0.31}, "charges_of_unlike_sites_e": {"Sn1": -0.54, "Sn2": -0.05, "Sn3": -0.17, "Sn4": -0.35, "Sn5": -0.52, "Sn6": -0.2, "Sn7": -0.29}, "mean_basin_volumes_Å3": {"Sr": 20.4, "Sn": 31.7}}, "ground_state": {"method": "r²SCAN", "program": "our DFT code", "energy_above_hull_meV_per_atom": 116, "magnetic_order": "none"}, "run_times": {"this_property": ["Our DFT code, r²SCAN single point with Bader charges (16 atoms, 180 k-points): 23 s on 16 vCPUs (AMD EPYC)."]}}